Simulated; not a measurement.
{"formula": "Ba6PtAg", "space_group": "P-31c", "property": "magnetic ground state among collinear orders", "method": {"name": "r²SCAN", "program": "dft", "known_error": "On metals with no moment on V to Ni or in an f shell in our tests, it told rightly whether a magnet has a net moment or is an antiferromagnet in 4 of 7, gave moments to 7 of 18 that have no magnetic order, and made weak magnets' moments several times too large. Its competing phases and elements may have used any of our builds. Put on one zero, their energies agreed within 0.13 meV per atom in nine of ten, but about one magnetic run in fifty ended in another state."}, "notes": ["The values with spin–orbit coupling rest on a further run, with no atom moved and the spins started along c. All the others leave it out.", "r²SCAN can give a metal moments that are too large, or that the real one lacks, and can choose the wrong order."], "caution": "Some of these results are doubtful; see the notes after them.", "structure": {"cell": {"a": 8.001, "c": 15.326}, "sites": [["Ba", "12i", 0.0002, 0.3195, 0.6197], ["Pt", "2b", 0, 0, 0], ["Ag", "2c", "1/3", "2/3", 0.25]], "relaxed_in": "r²SCAN", "starting_structure": "a calculated one from the Alexandria database"}, "values": {"magnetic_order": "ferromagnetic", "kind_of_order_is_decided_in_this_method": false, "net_moment_μB_per_formula_unit": 0.48, "magnetisation_T": 0.013, "spin_polarisation_at_fermi_level_percent": -2, "with_spin_orbit": {"net_spin_moment_μB_per_formula_unit": 0.62}, "without_it_on_the_same_k_points": {"net_spin_moment_μB_per_formula_unit": 0.58}, "list_of_orders": [{"order": "parallel spins", "energy_meV_per_magnetic_atom": 0}, {"order": "no moments", "energy_meV_per_magnetic_atom": 28}]}, "ground_state": {"method": "r²SCAN", "program": "dft", "energy_above_hull_meV_per_atom": 14}, "notes_on_the_results": {"notes": ["A rougher run with slight opposed spins ended close enough in energy to parallel spins that those may not be the lowest, so the kind of order isn't decided.", "By their coarse meshes of k-points, the list's energies can be several meV off.", "The polarisation is averaged over about 0.1 eV, and is negative since it favours the minority spin.", "The moment lies between the atoms.", "This is the lowest state found from six collinear starts. The list's distances and energies, per Pt or Ag atom, are from rougher runs with fewer k-points, on the structure relaxed from parallel spins. With the two compared states relaxed and with the full k-points, the best other state lies 23 meV per Pt or Ag atom higher. Most of the moment lies outside the spheres of the atoms that count as magnetic, so these energies aren't couplings between those atoms' spins. One rougher run, whose opposed spins are slight within the atomic spheres, ended 8.8 meV per Pt or Ag atom above parallel spins, and isn't counted among the other states. So parallel spins may lead by less or not at all."]}}